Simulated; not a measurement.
{"property": "binding energies and charge levels of a defect pair", "host": "bulk 2H-MoS₂", "formula": "MoS2", "space_group": "P6_3/mmc", "defect": "P on a site of S next to an interstitial H", "symbol": "P_S–H_i", "method": "The defects' values and the gaps are calculated by DFT, and not measured. The main ones are the hybrid HSE06's, with r²SCAN's beside them where those were obtained. The program is the DFT code, a plane-wave PAW code, at 420 eV, with one mean-value k-point in each supercell. In every functional the cell is held at the measured lattice, and the host's sites and the distances between them are r²SCAN's. At each charge r²SCAN relaxed many starts in the small cell (sites, bonds made or broken, spins and random moves), and the best of those in the main cell. HSE06 then relaxed the best few at the charges that might be stable, with further starts where a carrier might settle on one atom. Charged cells have Kumagai and Oba's correction (Phys. Rev. B 89, 195205), by our own code, with the static permittivity. Band edges are the perfect crystal's in the same functional, a hybrid's from a coarse mesh plus r²SCAN's change to a fine one, and they aren't shifted to the measured gap. A hybrid's band edges have the atoms where its own relaxed perfect supercell has them. As a check of the size, r²SCAN's lowest structures were relaxed again in the large cell. There is no spin–orbit coupling, dispersion term or vibrational energy. Each run's spin is collinear and fixed. Open shells with no net spin were tried only on dangling bonds in a covalent crystal, or where some moments had turned over by themselves. Holes on separate anions were mostly tried only with parallel spins, so their net spin is undecided.", "known_error": "Against 60 measured levels of pairs, most of them in Si and none a deep one in an oxide, this method's HSE06 missed by 0.09 eV on average and by at most 0.42, so close levels or spins may be in the wrong order, and 14 of the 60 came out metastable or at or beyond a band's edge. Against 18 measured binding energies HSE06 missed by 0.21 eV on average and by at most 0.74, nearly always binding too strongly. Other functionals' values weren't checked against measurements. Levels in wide-gap oxides and nitrides are probably less sure, since they move with the share of exact exchange. The large cell moved about 95% of r²SCAN's levels and bindings by 0.09 eV or less, though it tends to move a layered host's further. Searching 61 defects again, with three times the random moves, found a lower state in HSE06 for 5 of them, by 0.2 to 0.5 eV, and at 7 of 183 stable charges.", "definitions": "The two parts are nearest neighbours of their kinds of site, and an interstitial lies beside its partner or on an atom beside it. A binding energy is the separate parts' energy less the pair's, so it's positive where they attract. At a fixed charge the parts share it in the cheapest way that their counted states allow, which may leave a hole (h⁺) or an electron (e⁻) to the crystal. At a given Fermi level each has its own stable charge, and electrons come and go at that level. A neutral defect is the lowest of its neutral state and its charged ones with their carriers given to the crystal, at the band's edge or self-trapped. Each charge has the lowest sites, shape and spin that were found for it, so a level may join states on unlike sites. Levels are thermodynamic. Stable charges, structures and unlabelled values are HSE06's. A level at or just beyond an edge is of a localised state, and may lie inside the real gap, above all where HSE06's is too narrow. Another functional's values are for the same charges, from its own valence band, and may lie outside its own gap. They're left out where no such state was obtained in it, or its lowest isn't counted. A state isn't counted if a carrier has over 30% of its weight spread on the far half of the atoms, so shallow, hydrogen-like levels are missing, and such a donor or acceptor shows as charged across the gap. Nor is one in which the host breaks down at an extreme charge, by joining its anions with more holes than the parts bring or by further atoms leaving their sites, though most that have a milder charge's shape do count, as do most pairs with v_O at +2. Such states weren't searched in full. A state's energy is its cell's less the perfect cell's, with its electrons exchanged at the valence band's top and no reservoir for its atoms. Its nearest atoms are in Å from its middle. An atom's moment is the spin in its share of the cell, which can be a neighbour's dangling bond's. A small v is a vacancy.", "notes_with_values_in_HSE06_unless_they_name_another_method": ["Some of these results are doubtful; see the notes after them."], "band_gap_eV": {"HSE06": 1.33, "r2SCAN": 1.0}, "binding_energies": {"at_fixed_charge": [{"reaction": "P_S(-1) + H_i(+1) → P_S–H_i(0)", "binding_eV": {"HSE06": 1.74, "r2SCAN": 1.71, "r2SCAN_in_the_large_cell": 1.69}}], "by_fermi_level_in_HSE06": [{"fermi_level": "the valence band's top", "reaction": "P_S(-1) + H_i(+1) → P_S–H_i(0)", "binding_eV": {"HSE06": 1.74}}, {"fermi_level": "mid-gap", "reaction": "P_S(-1) + H_i(+1) → P_S–H_i(0)", "binding_eV": {"HSE06": 1.74}}, {"fermi_level": "the conduction band's bottom", "reaction": "P_S(-1) + H_i(-1) → P_S–H_i(0) + 2 e⁻", "binding_eV": {"HSE06": 1.13}}], "between_neutral_defects_in_HSE06": {"binding_eV": {"HSE06": 2.64}, "with_their_carriers_in_the_crystal": ["P_S(-1)"]}}, "stable_charges_in_HSE06": [0], "charge_transition_levels": [], "parts_alone": {"P_S": {"stable_charges_in_HSE06": [-1], "charge_transition_levels": []}, "H_i": {"stable_charges_in_HSE06": [1, 0, -1], "charge_transition_levels": [{"transition": "(+1/0)", "above_valence_band_eV": {"HSE06": 0.9, "r2SCAN": 0.66, "r2SCAN_in_the_large_cell": 0.66}, "below_conduction_band_in_HSE06_eV": 0.42}, {"transition": "(0/-1)", "above_valence_band_eV": {"HSE06": 1.15, "r2SCAN": 0.85, "r2SCAN_in_the_large_cell": 0.83}, "below_conduction_band_in_HSE06_eV": 0.18}]}}, "states": [{"method": "HSE06", "charge": 0, "stable_for_fermi_levels_eV": [0.0, 1.33], "net_spin_μB": 0, "structure": "One H lies between the sites, with 1 P at 1.40 Å and 3 S at 2.59 to 2.61 Å. One P lies on a 3-fold site of S, with 1 H at 1.40 Å, 3 Mo at 2.36 Å and 1 S at 2.93 Å. Those two atoms are 1.40 Å apart.", "energy_eV": {"HSE06": 131.274}, "of_which_Kumagai_Oba_correction_eV": 0, "nearest_atoms": ["H 0.00 0.00 0.70", "P 0.00 0.00 -0.70", "Mo -1.62 0.94 -2.14", "Mo 1.63 0.94 -2.13", "Mo 0.00 -1.88 -2.13", "S -1.58 0.91 2.54", "S 1.60 0.90 2.54", "S 0.01 -1.85 2.54", "S 0.00 0.00 -3.63", "S -3.17 0.00 -0.58", "S -1.58 2.74 -0.58", "S 3.17 0.00 -0.58", "S 1.59 2.74 -0.58", "S -1.58 -2.75 -0.57", "S 1.59 -2.75 -0.57"]}, {"method": "HSE06", "charge": -2, "stable_for_fermi_levels_eV": null, "net_spin_μB": 0, "structure": "One H lies between the sites, with 1 S at 1.40 Å. One P lies on a 3-fold site of S, with 3 Mo at 2.43 Å and 1 H at 3.05 Å. Those two atoms are 3.05 Å apart.", "energy_eV": {"HSE06": 135.031}, "of_which_Kumagai_Oba_correction_eV": 0.331}], "search": {"charges_tried": [-2, -1, 0, 1, 2], "r2SCAN_relaxations_in_the_small_cell": 291, "r2SCAN_relaxations_in_the_main_cell": 21, "HSE06_relaxations": 2}, "host_crystal": {"lattice": "measured (Physical Review B 65, 0921051, 2002), with the atoms relaxed in r²SCAN", "primitive_cell_Å": ["3.1690 0.0000 0.0000", "-1.5845 2.7444 0.0000", "0.0000 0.0000 12.3240"], "atoms_Å": ["Mo 0.0000 1.8296 3.0810", "Mo 1.5845 0.9148 9.2430", "S 0.0000 1.8296 7.6898", "S 1.5845 0.9148 4.6342", "S 1.5845 0.9148 1.5278", "S 0.0000 1.8296 10.7962"], "static_permittivity_in_r2SCAN_xx_yy_zz": [14.9, 14.9, 6.0], "supercells": {"small": {"atoms": 72, "nearest_image_Å": 11}, "main": {"atoms": 120, "nearest_image_Å": 12.7, "matrix": [[4, 0, 0], [0, -1, -1], [3, 5, 0]], "k_point": [0.23, 0.27, 0.25]}, "large": {"atoms": 240, "nearest_image_Å": 17.6}}}, "notes_on_the_results": {"notes_with_values_in_HSE06_unless_they_name_another_method": ["P_S(0) has a state whose carrier is too diffuse for this cell (32% of it is on the far half of the atoms), which isn't counted. As the cell gives it, it would be stable by up to 0.06 eV, so a level near that band may be missing."]}, "run_times": ["search of many r²SCAN relaxations, four at a time, in the small cell, 9 runs (72 to 73 atoms): 590 to 2,593 s each on 16 vCPUs (AMD EPYC).", "r²SCAN relaxation, in the main cell, 22 runs: 60 to 223 s each on 8 vCPUs (AMD EPYC, Intel Xeon).", "HSE06 band edges, in the primitive cell (6 atoms): 14 s on 32 vCPUs (AMD EPYC).", "r²SCAN band edges, in the primitive cell, 2 runs (6 atoms): 10 s each on 32 vCPUs (AMD EPYC).", "HSE06 relaxation, in the main cell, 3 runs: 6 to 7 s each on one H100.", "r²SCAN relaxation, in the large cell: 50 s on 32 vCPUs (AMD EPYC).", "r²SCAN relaxation, in the large cell: 6 s on one H100.", "HSE06 band edges, in the primitive cell (6 atoms): 107 s on 16 vCPUs (Intel Xeon)."]}